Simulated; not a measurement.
{"step": "AlH(acac)* → AlH* + acac*", "abbreviations": {"acac": "acetylacetonate, C5H7O2"}, "face": "Co(0001)", "about": "Part of a network of reactions for the thermal atomic layer deposition of Co on itself. The slab was cut from the crystal at rev-vdW-DF2's lattice (a = 2.478, c = 4.003 Å), and is 6.0 Å thick, with its lowest 50% of atoms held. It's a magnet in rev-vdW-DF2, with up to 1.7 μB on an atom, and the learned potentials that proposed its structures take no spin. In rev-vdW-DF2's tests of this slab with Cl, CO and an adatom, a finer k-mesh than the energies' moved an energy of adsorption by up to 0.02 eV (1.2%), a wider cell (where the site was the same) by 0.01 eV (0.7%), and more held layers by 0.02 eV (0.9%), where the percentages are of those energies' mean size. r²SCAN+rVV10 makes the clean slab a stronger magnet than rev-vdW-DF2 does (1.80 μB an atom against 1.67), and can stand apart on it: counted from CH₄ and H₂, it puts a C atom 0.67 eV higher, against at most 0.13 on the pure metals without spin.", "method": "Plane-wave PAW DFT in our DFT code. rev-vdW-DF2 made the structures and vibrations, from starts that learned potentials proposed, and r²SCAN+rVV10, optB88-vdW and RPBE are single points on those structures. optB88-vdW is close kin to rev-vdW-DF2, so their agreement shows little, and RPBE has no dispersion, so it binds large fragments too weakly. A star marks what is adsorbed. Each fragment is alone in its cell on a clean face, where a film that grows is crowded and rough. Energies are electronic, with no zero-point energy unless they say so. The slab is Co64, with its lowest 32 atoms held, in a cell of 0.85 nm² by 22.5 Å, with a dipole correction. Its k-mesh is 2×2 shifted for structures and 3×3 shifted for energies, which are extrapolated from a Gaussian smearing of 0.2 eV. Each energy had a search for lower electronic states. rev-vdW-DF2's also tested for a magnet, and the other methods have spin only where it found one. Wavenumbers are with the slab held still, so by the reduced mass the stretch of a bond to one of its atoms is too low, by up to about half where that atom is much the lighter. Reactants and products are each at their lowest found, and apart, from runs that aren't among those timed here. Atoms count as bonded within 1.22 times the sum of their covalent radii plus 0.1 Å, and hollows of different stacking aren't told apart.", "search": "The learned potential PET-MAD began 64 scans, and refined the lowest, which it also tried at 24 other places. Another learned potential climbed from 32 copies of the lowest tops. A second search began from a low pose of AlH(acac)* that DFT had relaxed. DFT tried 3 of the lowest paths, and a lower one may exist. Moves between sites and conformers are taken to be faster than the step. One calculator jumped between all these structures, which is the likely cause of any warning on its trajectory's energy.", "known_errors": ["Against 15 barriers of small molecules on Ru, Rh, Ir and NiAl, derived from measurements (three are those of functionals that match molecular beams, one of them RPBE), the mean absolute error was 0.41 eV (46% of the mean size) in rev-vdW-DF2, 0.50 (55%) in r²SCAN+rVV10, 0.35 (39%) in optB88-vdW and 0.16 (18%) in RPBE. On average rev-vdW-DF2 put the 7 from the gas 0.56 eV (77%) too low, the 5 splittings on the surface 0.29 eV (31%) too low and the 3 recombinations 0.28 eV (22%) too high. In rev-vdW-DF2, 29 differences between them of over 0.2 eV (0.87 on average) were 58% off, and 86% had the right sign. So rev-vdW-DF2 missed our pass mark (0.2 eV and 25%, with differences under 50% off and 85% right in sign). RPBE met it. Trends between faces are barely tested. No measured case had a halogen, a precursor or a large ligand, or was on Mo or a silicide.", "In all 26 whole reactions that were checked against tabulated enthalpies (of metal halides, carbonyls and RuO₄), all four methods put the way from the gaseous precursor to the film too far uphill, by a mean 1.6 to 1.9 eV a molecule (47% to 57% of the mean size). Their spread doesn't show this error, and how it's shared among the steps is unknown.", "A random 162 steps were searched again on PET-MAD alone, about three times as hard and from another seed. In rev-vdW-DF2 its top was over 0.1 eV lower (about 14% of a typical barrier) in 24, and that much higher in 11. Only 10 of the lower ones were converged saddles that lead to the products, and those were at most 0.5 eV lower.", "As a test of the program alone, VASP made r²SCAN+rVV10 single points on the same structures for 1099 steps of smaller fragments without spin. Its barriers differed from our DFT code's by a mean 0.004 eV (0.6% of their mean size), and by at most 0.03."], "outcome": "The top is a saddle that was converged on DFT's forces, with a negative curvature along its mode. DFT relaxations from its two sides gave the structures before and after it. Those could stop at 0.05 eV/Å, so either may be a shelf and no true minimum.", "top_above_the_reactants_eV": {"rev-vdW-DF2": 1.5, "r²SCAN+rVV10": 1.53, "optB88-vdW": 1.62, "RPBE": 2.62, "range": "1.12 eV, 62% of their mean size (0.12 eV without RPBE)"}, "reaction_energy_eV": {"rev-vdW-DF2": 1.3, "r²SCAN+rVV10": 1.21, "optB88-vdW": 1.44, "RPBE": 2.3, "range": "1.09 eV, 70% of their mean size (0.23 eV without RPBE)", "signs": "agree"}, "rates": {"about": "By transition-state theory, at kT/h over the highest in free energy of the top and the two sides, with no tunnelling, diffusion or count of equivalent paths. Where two fragments meet, a constant is per site, and is to be multiplied by both coverages. The adsorbate's atoms vibrate harmonically on a rigid slab, with imaginary modes and those under 50 cm⁻¹ raised to that, which understates the entropy of what is loosely bound.", "°C": [200, 300, 400], "forward": {"rev-vdW-DF2_zero_point_change_to_the_top_eV": -0.09, "rev-vdW-DF2_prefactor_over_the_top_at_300_°C_per_s": "1.2e+11", "log10_rate_constant_per_s": {"rev-vdW-DF2": [-3.9, -1.3, 0.6], "r²SCAN+rVV10": [-4.3, -1.6, 0.3], "optB88-vdW": [-5.2, -2.4, -0.3], "RPBE": [-15.9, -11.2, -7.8], "range": [12.0, 9.9, 8.4], "range_without_RPBE": [1.3, 1.1, 0.9]}}, "backward": {"rev-vdW-DF2_zero_point_change_to_the_top_eV": -0.01, "rev-vdW-DF2_prefactor_over_the_top_at_300_°C_per_s": "2.2e+12", "log10_rate_constant_per_s": {"rev-vdW-DF2": [10.3, 10.7, 11.0], "r²SCAN+rVV10": [9.0, 9.6, 10.0], "optB88-vdW": [10.5, 10.8, 11.0], "RPBE": [9.0, 9.6, 10.0], "range": [1.5, 1.2, 1.0], "range_without_RPBE": [1.5, 1.2, 1.0]}}}, "in_rev-vdW-DF2": {"apart": {"AlH(acac)*": "Al to 3 Co; H to 1 Co", "AlH*": "Al to 3 Co", "acac*": "C to 1 Co (×2); O to 2 Co (×2); C to 2 Co"}, "along_the_path": {"before": {"eV_against_the_top_on_the_structures_mesh": -1.01, "parting_Al1–O15_Å": 1.84, "bonded": "Al to 3 Co; C to 1 Co (×3); O to 1 Co (×2)"}, "top": {"eV_against_the_top_on_the_structures_mesh": 0.0, "parting_Al1–O15_Å": 2.73, "bonded": "Al to 4 Co; C to 1 Co (×2); O to 2 Co (×2); C to 2 Co"}, "after": {"eV_against_the_top_on_the_structures_mesh": -0.08, "parting_Al1–O15_Å": 3.56, "bonded": "Al to 3 Co; C to 1 Co (×2); O to 2 Co (×2); C to 2 Co"}}, "at_the_top": {"bonds_to_the_slab_Å": {"Al1–Co(s)": [2.37, 2.37, 2.67, 2.86], "C6–Co(s)": [2.02], "O7–Co(s)": [2.0, 2.11], "C8–Co(s)": [2.25, 2.26], "C10–Co(s)": [2.02], "O15–Co(s)": [2.0, 2.12]}, "own_bonds_Å": {"C2–C6": 1.51, "C6–O7": 1.37, "C6–C8": 1.46, "C8–C10": 1.46, "C10–C11": 1.51, "C10–O15": 1.37, "Al1–H16": 1.59}, "bader_charge_e": -0.21, "bader_charges_e": {"Al1": 1.7, "C2": 0.03, "C6": 0.46, "O7": -1.08, "C8": -0.17, "C10": 0.45, "C11": 0.03, "O15": -1.08}, "work_function_eV": {"clean": 5.21, "with_it": 4.32}, "d_band_centre_of_the_bonded_atoms_when_clean_eV": -1.39, "moment_of_the_cell_μB": {"clean": 106.89, "with_it": 104.93}, "largest_move_of_a_slab_atom_Å": 0.2, "wavenumbers_cm-1": "80i 102 111 121 121 157 194 212 228 240 253 281 303 339 359 384 399 449 455 471 550 619 799 813 888 933 974 991 998 1079 1167 1201 1215 1342 1345 1363 1403 1405 1420 1422 1854 2904 2905 2962 2962 3018 3019 3033", "structure_Å": "Al1 0.00 0.00 1.92; C2 2.35 4.20 2.95; H3 2.33 5.30 3.02; H4 2.16 3.77 3.95; H5 3.35 3.87 2.63; C6 1.30 3.69 1.99; O7 1.37 2.35 1.72; C8 -0.01 4.35 1.98; H9 -0.01 5.33 2.46; C10 -1.31 3.69 1.99; C11 -2.36 4.19 2.95; H12 -2.35 5.29 3.01; H13 -2.17 3.77 3.95; H14 -3.36 3.86 2.63; O15 -1.38 2.34 1.72; H16 0.00 0.00 3.51; Co(s) 1.28 -0.09 -0.07; Co(s) 0.00 2.01 0.15; Co(s) 0.00 -2.14 0.03; Co(s) -1.29 -0.09 -0.07; Co(s) 1.23 4.35 0.09; Co(s) 2.48 2.10 0.08; Co(s) -1.24 4.36 0.09; Co(s) -2.48 2.11 0.08"}}, "run_times": ["a search for a fragment's poses with the learned potential PET-MAD (80 atoms): 557 s on 16 vCPUs (AMD EPYC).", "a search for a step's saddles with the learned potential PET-MAD, 2 runs (80 atoms): 5,128 to 7,897 s each on 16 vCPUs (Intel Xeon).", "rev-vdW-DF2 search for a saddle and its ends in our DFT code, with the learned potential PET-MAD choosing the steps, 3 runs (80 atoms): 1,019 to 14,233 s each on 16 vCPUs (Intel Xeon).", "rev-vdW-DF2 relaxation of a slab in our DFT code (64 atoms): 82 s on 16 vCPUs (Intel Xeon).", "rev-vdW-DF2 single point on a slab in our DFT code, with a search for lower electronic states, 3 runs (64 to 80 atoms): 138 to 294 s each on 16 vCPUs (AMD EPYC, Intel Xeon).", "r²SCAN+rVV10 single point on a slab in our DFT code, with a search for lower electronic states, 2 runs (64 to 80 atoms): 241 to 313 s each on 16 vCPUs (AMD EPYC).", "optB88-vdW single point on a slab in our DFT code, with a search for lower electronic states, 2 runs (64 to 80 atoms): 157 to 277 s each on 16 vCPUs (AMD EPYC, Intel Xeon).", "RPBE single point on a slab in our DFT code, with a search for lower electronic states, 2 runs (64 to 80 atoms): 124 to 159 s each on 16 vCPUs (AMD EPYC).", "searches for saddles and their ends with a learned potential, and not DFT (80 atoms): 22 s on one shared H100.", "rev-vdW-DF2 relaxation of a held top in our DFT code, with the learned potential PET-MAD choosing the steps (80 atoms): 117 s on 16 vCPUs (AMD EPYC).", "rev-vdW-DF2 force constants of an adsorbate by finite differences in our DFT code, 3 runs (80 atoms): 756 to 2,196 s each on 16 vCPUs (AMD EPYC, Intel Xeon)."]}